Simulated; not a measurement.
{"formula": "BaLaCrTiO6", "space_group": "F-43m", "property": "magnetocrystalline anisotropy and orbital moments", "method": {"name": "r²SCAN with spin–orbit coupling, in the projected form, by second variation", "program": "dft", "known_error": "On insulators with first-row d³ or high-spin d⁵ ions in our tests, it missed the measured anisotropy by up to 0.35 meV per magnetic atom. On eight of those in the DFT code, second variation missed by up to 0.13 meV, which was half of that crystal's measured value, and gave the wrong sign for one with a tiny anisotropy. r²SCAN has no unique form for spins that can tilt. On 60 random magnets with small cells, in the DFT code but with older PAW data and coarser k-meshes, the spin–orbit part in its multicollinear form, which we trust less, differed from the projected form's by a median of 21%, and had the other sign for 6. In the projected form, second variation came within 10% of self-consistent runs for 56 of the 58 of those that had both."}, "notes": ["These values belong to the calculated collinear order, which may well not be the real one, and another order would have others.", "Spin–orbit coupling is added to the collinear state by second variation. In r²SCAN the spin moments within atomic spheres are Cr ±2.32 μB. This calculation leaves out the U, so its moments and gap differ from the ground state's. Without spin–orbit coupling, and on a rough k-mesh, the gap is about 1.6 eV.", "The anisotropy is for 0 K, and includes the dipolar energy. We haven't tested the orbital moments against measurements.", "The remaining notes are on the crystal's structure and ground state.", "In our tests on oxides, the gap in r²SCAN with a U missed measured ones by 0.5 eV on average, and was about as often too wide as too narrow.", "r²SCAN+U can choose the wrong magnetic order, or give one to a crystal that really has none."], "caution": "Some of these results are doubtful; see the notes after them.", "values": {"anisotropy_constant_MJ_per_m3": -0.014, "anisotropy_energy_meV_per_magnetic_atom": -0.011, "easy_plane_at_right_angles_to": "c", "direction_is_clear_of_the_known_error": false, "orbital_moments_μB": {"spins along c": {"Cr": -0.023}, "spins along a": {"Cr": -0.022}}}, "structure": {"cell": {"a": 7.877}, "sites": [["Ba", "4a", 0, 0, 0], ["La", "4b", 0.5, 0.5, 0.5], ["Cr", "4c", 0.25, 0.25, 0.25], ["Ti", "4d", 0.75, 0.75, 0.75], ["O", "24g", 0.5016, 0.25, 0.25]], "relaxed_in": "r²SCAN+U (U = 1 eV on Cr and 1.4 eV on Ti)", "starting_structure": "a calculated one from the Materials Project"}, "ground_state": {"method": "r²SCAN+U", "program": "dft", "energy_above_hull_meV_per_atom": 37, "magnetic_order": "antiferromagnetic"}, "notes_on_the_results": {"notes": ["In the calculated order, spins are opposed in 2/3 of the Cr–Cr pairs at 5.57 Å and in none at 7.88 Å. The real crystal's pattern can be another.", "The spins come out lying in the plane at right angles to c. Along c they cost 0.0109 meV per magnetic atom more, so K = −0.0143 MJ/m³. K is less than semilocal functionals usually miss by in an insulator, so which direction is easier isn't settled. The order has less symmetry than the crystal, and this is for the domain whose spins are reversed by the shortest step along [011] and kept by that along [110].", "In meV per magnetic atom, the energy along a less that along c is made of +0.0024 from spin–orbit coupling in second variation and −0.0133 from the dipolar fields between the atoms (without a sample's shape). Half the change in each element's spin–orbit energy is Ba −0.0002, La −0.0002, Cr +0.0033, Ti −0.0003, O −0.0002. That splits what two elements cause together equally between them, and would add up to the first part if second order were exact.", "Orbital moments are means over a site's atoms, projected on orthogonalised (Löwdin) atomic orbitals, in second variation, and positive where parallel to the atom's spin.", "The dipolar part is summed over the spin density of the run without spin–orbit coupling. It leaves out each atom's field on itself, taking an atom to be all the points that lie nearest to it.", "In its projected form, r²SCAN sees the spin density only along the direction that is being tested, so a tilt of the spins away from that direction has no exchange field.", "The finest k-mesh has 256 points, with a smearing of 0.05 eV. The directions are compared by their free energies at that smearing. The PAW data and the cutoff, of 594 eV, are the defaults of the DFT code."]}, "run_times": {"this_property": ["r²SCAN single point (20 atoms, 32 k-points, spin-polarised): 56 s on 4 vCPUs (Intel Xeon).", "NumPy and SciPy, dipolar sum over the spin density: 72 s on 4 vCPUs (Intel Xeon).", "r²SCAN single point with force-theorem magnetic anisotropy, continued from the converged state, 2 runs (20 atoms, 32 k-points, spin-polarised): 5.2 min and 7.6 min (256-point k-mesh for the non-self-consistent bands) on 4 vCPUs (Intel Xeon).", "Together these used 59 vCPU-minutes."]}}